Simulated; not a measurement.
{"formula": "K3Re2OBr10", "space_group": "I422", "property": "a calculation that gave no result", "of": {"calculation": "a fit to the energies of spin orders", "settings": {"transition": "Néel"}}, "method": {"name": "a fit to the energies of spin orders, for the crystal as relaxed in r²SCAN+rVV10", "program": "The DFT code for the ground state"}, "notes": ["The remaining notes are on the crystal's structure and ground state.", "Without a U, the gap in r²SCAN+rVV10 of a compound with moments on an open d shell can be several times too narrow.", "The magnetic orders were compared without spin–orbit coupling, which is strong on Re, and can change which is lowest.", "r²SCAN+rVV10 can choose the wrong magnetic order, or give one to a crystal that really has none."], "caution": "The crystal's structure or ground state is in some doubt; see the notes after the results.", "structure": {"cell": {"a": 7.127, "c": 18.44}, "sites": [["K", "2a", 0, 0, 0], ["K", "4d", 0, 0.5, 0.25], ["Re", "4e", 0, 0, 0.4015], ["O", "2b", 0, 0, 0.5], ["Br", "4e", 0, 0, 0.2621], ["Br", "16k", 0.1822, 0.3005, 0.396]], "relaxed_in": "r²SCAN+rVV10", "starting_structure": "a calculated one, made by putting other elements into a structure from the Materials Project or the Crystallography Open Database and relaxing it with the learned potential PET-OMat"}, "ground_state": {"method": "r²SCAN+rVV10", "program": "dft", "energy_above_hull_meV_per_atom": 42, "magnetic_order": "antiferromagnetic", "kind_of_order_is_decided_in_this_method": false}, "notes_on_the_results": {"notes": ["Like atoms have unlike moments in this crystal, so its orders don't differ by their spins' directions alone.", "The remaining notes are on the crystal's structure and ground state.", "The crystal's relaxation began in space group I4/mmm with 16 atoms in the primitive cell, and didn't keep that symmetry.", "The magnetic order is undecided, since the states that were compared may fill their orbitals differently.", "Against the structure on which the magnetic orders were first compared, the lowest one's relaxation strains the crystal by up to 4.0% and shifts atoms by up to 0.63 Å."]}}